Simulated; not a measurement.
{"formula": "Ra2BiFeO6", "space_group": "Fm-3m", "property": "effective masses", "method": {"name": "r²SCAN+U without spin–orbit coupling or phonons, as the bare bands' conductivity masses, averaged over each edge's carriers at 300 K", "program": "The DFT code and BoltzTraP2 26.3.1", "known_error": "We have no test on magnets, whose masses depend strongly on the functional and the U."}, "notes": ["The distance to the next band is the least at one k-point, among the states within 0.1 eV of the edge.", "The masses are averaged over magnetic domains.", "Spin–orbit coupling on its heavy atoms can change the masses markedly.", "The moments are held in their order, which a real crystal may have lost at 300 K. Another order, even of nearly the same energy, can halve or double a heavy mass.", "These masses can depend strongly on the U, and with the same U two codes differed by a quarter in one of our tests. Real carriers in such a crystal may hop as small polarons, which are left out.", "The remaining notes are on the crystal's structure and ground state.", "Nearly all the compounds of Ra from which the hull is built are copies of like elements' compounds, so a missing competing phase is likelier than usual.", "In our tests on oxides, the gap in r²SCAN with a U missed measured ones by 0.5 eV on average, and was about as often too wide as too narrow.", "r²SCAN+U can choose the wrong magnetic order, or give one to a crystal that really has none."], "caution": "Some of these results are doubtful; see the notes after them.", "structure": {"cell": {"a": 8.372}, "sites": [["Ra", "8c", 0.25, 0.25, 0.25], ["Bi", "4a", 0, 0, 0], ["Fe", "4b", 0.5, 0.5, 0.5], ["O", "24e", 0.2552, 0, 0]], "relaxed_in": "r²SCAN+U (U = 2.5 eV on Fe)", "starting_structure": "a guess, made by putting other elements into another crystal's structure, with its cell estimated from like compounds, by learned potentials and a fit to DFT's volumes"}, "values": {"electron_mass_mₑ": 0.21, "electron_density_of_states_mass_mₑ": 0.2, "effective_density_of_conduction_states_at_300_K_per_cm3": 2.2e+18, "distance_to_the_next_conduction_band_of_its_spin_eV": 1.5, "hole_mass_mₑ": 0.71, "hole_density_of_states_mass_mₑ": 1.8, "effective_density_of_valence_states_at_300_K_per_cm3": 6e+19, "distance_to_the_next_valence_band_of_its_spin_eV": 0.38}, "ground_state": {"method": "r²SCAN+U", "program": "dft", "energy_above_hull_meV_per_atom": 0, "magnetic_order": "antiferromagnetic"}, "notes_on_the_results": {"notes": ["The gap of these bands, 0.24 eV, is well under HSE06's, 0.89, but HSE06 can overstate the gaps of such compounds, so either may be the nearer.", "The real crystal may be a metal, without these band edges.", "The magnetic cell is twice as large as the crystal's primitive cell. That folds the bands, so the next band can be the same one, brought from another wavevector.", "The remaining notes are on the crystal's structure and ground state.", "In its magnetic order, a distortion strains the crystal by up to 0.2%, which is averaged out in the structure that is given."]}, "run_times": {"this_property": ["r²SCAN+U single point with band energies, 7 runs (20 atoms, 150 k-points, spin-polarised): from 21 s (bands at 34 k-points) to 73 s (bands at 320 k-points) on 16 vCPUs, summing to 4.3 min.", "BoltzTraP2, band interpolation and Boltzmann transport (20 atoms, 6 bands, 251 irreducible k-points): 11 s on 4 vCPUs (Intel Xeon).", "Together these used 70 vCPU-minutes."]}}